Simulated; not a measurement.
{"formula": "Ti2FeNiBi2", "space_group": "I-42d", "property": "effective masses", "method": {"name": "r²SCAN without spin–orbit coupling or phonons, as the bare bands' conductivity masses, averaged over each edge's carriers at 300 K", "program": "The DFT code and BoltzTraP2 26.3.1", "known_error": "We have no test on magnets, whose masses depend strongly on the functional."}, "notes": ["A carrier's mass is the harmonic mean over directions.", "The distance to the next band is the least at one k-point, among the states within 0.1 eV of the edge.", "A density-of-states mass is that of one band with both spins which would hold as many carriers.", "Spin–orbit coupling on its heavy atoms can change the masses markedly.", "Spin–orbit coupling splits a degenerate valence top, and can make the holes' density-of-states mass lighter.", "The moments are held in their order, which a real crystal may have lost at 300 K. Another order, even of nearly the same energy, can halve or double a heavy mass.", "Coordinates of k are in the reciprocal axes of the conventional cell.", "The remaining notes are on the crystal's structure and ground state.", "r²SCAN puts the magnetic metals Cr, Fe and Co too low in energy beside many of their compounds, so one that has been made can seem unstable, most of all where that element is among its competing phases.", "Without spin–orbit coupling, the gap in r²SCAN of a compound of Pb, Bi or Po can be far wider than the real one, as it is in PbTe and Bi₂Te₃.", "r²SCAN can choose the wrong magnetic order, or give one to a crystal that really has none."], "caution": "Some of these results are doubtful; see the notes after them.", "values": {"electron_mass_mₑ": 1.6, "electron_masses_by_direction_mₑ": {"in the ab plane": 1.5, "along c": 2.1}, "electron_density_of_states_mass_mₑ": 2.1, "effective_density_of_conduction_states_at_300_K_per_cm3": 7.5e+19, "conduction_bottom_at": "near k = (0, 0, 0.5)", "distance_to_the_next_conduction_band_of_its_spin_eV": 0.0, "distance_to_the_conduction_bottom_of_the_other_spin_eV": 0.02, "hole_mass_mₑ": 1.5, "hole_masses_by_direction_mₑ": {"in the ab plane": 1.0, "along c": 14}, "hole_density_of_states_mass_mₑ": 3.6, "effective_density_of_valence_states_at_300_K_per_cm3": 1.7e+20, "valence_top_at": "zone-boundary point k = (0.5, 0.5, 0)", "distance_to_the_next_valence_band_of_its_spin_eV": 0.0, "distance_to_the_valence_top_of_the_other_spin_eV": 0.15}, "structure": {"cell": {"a": 6.053, "c": 12.083}, "sites": [["Ti", "8d", 0.2384, 0.25, 0.125], ["Fe", "4a", 0, 0, 0], ["Ni", "4b", 0, 0, 0.5], ["Bi", "8d", 0.7458, 0.25, 0.125]], "relaxed_in": "r²SCAN", "starting_structure": "a calculated one from the Open Quantum Materials Database"}, "ground_state": {"method": "r²SCAN", "program": "dft", "energy_above_hull_meV_per_atom": 46, "magnetic_order": "ferrimagnetic"}, "notes_on_the_results": {"notes": ["Two bands of one spin meet at the valence top, to within 5 meV.", "HSE06 leaves no gap, so the real crystal may be a semimetal without these band edges."]}, "run_times": {"this_property": ["r²SCAN single point with band energies, 6 runs (12 atoms, 200 k-points, spin-polarised): from 21 s (bands at 30 k-points) to 84 s (bands at 320 k-points) on 16 vCPUs (AMD EPYC), summing to 5.1 min.", "r²SCAN single point with band energies (12 atoms, 200 k-points, bands at 1 k-point, spin-polarised): 38 s on 4 vCPUs (AMD EPYC).", "BoltzTraP2, band interpolation and Boltzmann transport (12 atoms, 15 bands, 620 irreducible k-points): 27 s on 4 vCPUs (AMD EPYC).", "Together these used 86 vCPU-minutes."]}}